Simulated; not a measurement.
{"series": "Responses to fields and strains: Fluorite oxides with 6 Tb on cation sites and 3 anion vacancies, in a cell of 32 formula units, stress-free", "what_changes": "the host", "about": "These values are gathered from the members' own records, and the series may have further members that aren't given here. A pair of members is compared in the methods that have both. The methods disagree on it if two put it in opposite orders, each by more than any stated margin, and it's otherwise too close to tell if one is within that margin. Signs are counted likewise. A percentage is null where the mean size is within the margin. Agreement between methods doesn't show that they're right.", "quantities": [{"quantity": "the polar phase's mean static permittivity", "methods_and_checks": ["DFT, for one domain at 0 K, from structures that the learned potential PET-MAD proposed. Each functional has its own relaxations. Against measurements, the static permittivity of stress-free cells in r²SCAN+rVV10 had errors of −31 to +145% (8 values) in HfO2 and its alloys and −11 to +27% (6 values) in ZrO2 and its alloys."], "members": [{"member": "Hf0.5Zr0.5O2", "note": "In every method the polar cell lies 31 to 33% of the way from the pure phase to the antipolar phase, so its piezoelectric constants can be far from an undistorted one's. Of two searches for the stress-free polar phase, before any neutral vacancy was added, the less distorted cell was kept, which lay 33% of the way to another phase or variant. The other, at 38%, was 23 meV per formula unit lower in r²SCAN+rVV10.", "r²SCAN+rVV10": 26.3, "r²SCAN": 25.4, "PBEsol": 27.2, "HSE06": 24.3}, {"member": "HfO2", "note": "In every method the polar cell lies 37% of the way from the pure phase to the antipolar phase, so its piezoelectric constants can be far from an undistorted one's.", "r²SCAN+rVV10": 24.1, "r²SCAN": 24.6}, {"member": "ZrO2", "note": "In every method the polar cell lies 35 to 36% of the way from the pure phase to the tetragonal phase, so its piezoelectric constants can be far from an undistorted one's. Of two searches for the stress-free polar phase, before any neutral vacancy was added, the less distorted cell was kept, which lay 36% of the way to another phase or variant. The other, at 42%, was 11 meV per formula unit lower in r²SCAN+rVV10.", "r²SCAN+rVV10": 28.3, "r²SCAN": 28.5, "PBEsol": 29.6, "HSE06": 27.3}], "agreement": {"margin": 0.3, "all methods": {"on_each_member's_sign": {"agree": 3, "disagree": 0}, "on_each_pair's_order": {"agree": 3, "disagree": 0}}, "r²SCAN against r²SCAN+rVV10": {"on_each_member's_sign": {"agree": 3, "disagree": 0}, "on_each_pair's_order": {"agree": 3, "disagree": 0}, "mean_difference": -0.0667, "mean_absolute_difference_as_percent_of_the_mean_size": 2.0, "mean_absolute_difference_in_changes_between_members_as_percent_of_their_mean_size": 33.3}, "PBEsol against r²SCAN+rVV10": {"on_each_member's_sign": {"agree": 2, "disagree": 0}, "on_each_pair's_order": {"agree": 1, "disagree": 0}, "mean_difference": 1.1, "mean_absolute_difference_as_percent_of_the_mean_size": 4.0, "mean_absolute_difference_in_changes_between_members_as_percent_of_their_mean_size": 20.0}, "HSE06 against r²SCAN+rVV10": {"on_each_member's_sign": {"agree": 2, "disagree": 0}, "on_each_pair's_order": {"agree": 1, "disagree": 0}, "mean_difference": -1.5, "mean_absolute_difference_as_percent_of_the_mean_size": 5.5, "mean_absolute_difference_in_changes_between_members_as_percent_of_their_mean_size": 50.0}}}, {"quantity": "the polar phase's e33, in C/m²", "methods_and_checks": ["DFT, for one domain at 0 K, from structures that the learned potential PET-MAD proposed. Each functional has its own relaxations. Signs are for an axis along the polarisation, as counted from the fluorite structure. This quantity wasn't checked against measurements in HfO2 or ZrO2."], "members": [{"member": "Hf0.5Zr0.5O2", "note": "In every method the polar cell lies 31 to 33% of the way from the pure phase to the antipolar phase, so its piezoelectric constants can be far from an undistorted one's. Of two searches for the stress-free polar phase, before any neutral vacancy was added, the less distorted cell was kept, which lay 33% of the way to another phase or variant. The other, at 38%, was 23 meV per formula unit lower in r²SCAN+rVV10.", "r²SCAN": -0.37, "HSE06": -0.32}, {"member": "HfO2", "note": "In every method the polar cell lies 37% of the way from the pure phase to the antipolar phase, so its piezoelectric constants can be far from an undistorted one's.", "r²SCAN": -0.76}, {"member": "ZrO2", "note": "In every method the polar cell lies 35 to 36% of the way from the pure phase to the tetragonal phase, so its piezoelectric constants can be far from an undistorted one's. Of two searches for the stress-free polar phase, before any neutral vacancy was added, the less distorted cell was kept, which lay 36% of the way to another phase or variant. The other, at 42%, was 11 meV per formula unit lower in r²SCAN+rVV10.", "r²SCAN": -0.19, "PBEsol": -0.18, "HSE06": -0.1}]}, {"quantity": "the polar phase's d33 with its plane clamped, in pm/V", "methods_and_checks": ["DFT, for one domain at 0 K, from structures that the learned potential PET-MAD proposed. Each functional has its own relaxations. Signs are for an axis along the polarisation, as counted from the fluorite structure. This quantity wasn't checked against measurements in HfO2 or ZrO2."], "members": [{"member": "Hf0.5Zr0.5O2", "note": "In every method the polar cell lies 31 to 33% of the way from the pure phase to the antipolar phase, so its piezoelectric constants can be far from an undistorted one's. Of two searches for the stress-free polar phase, before any neutral vacancy was added, the less distorted cell was kept, which lay 33% of the way to another phase or variant. The other, at 38%, was 23 meV per formula unit lower in r²SCAN+rVV10.", "r²SCAN": -0.87, "PBEsol": -0.65, "HSE06": -0.75}, {"member": "HfO2", "note": "In every method the polar cell lies 37% of the way from the pure phase to the antipolar phase, so its piezoelectric constants can be far from an undistorted one's.", "r²SCAN": -2.09}, {"member": "ZrO2", "note": "In every method the polar cell lies 35 to 36% of the way from the pure phase to the tetragonal phase, so its piezoelectric constants can be far from an undistorted one's. Of two searches for the stress-free polar phase, before any neutral vacancy was added, the less distorted cell was kept, which lay 36% of the way to another phase or variant. The other, at 42%, was 11 meV per formula unit lower in r²SCAN+rVV10.", "r²SCAN": -0.56, "PBEsol": -0.56, "HSE06": -0.3}]}, {"quantity": "the tetragonal phase's mean static permittivity", "methods_and_checks": ["DFT, for one domain at 0 K, from structures that the learned potential PET-MAD proposed. Each functional has its own relaxations. Against measurements, the static permittivity of stress-free cells in r²SCAN+rVV10 had errors of −31 to +145% (8 values) in HfO2 and its alloys and −11 to +27% (6 values) in ZrO2 and its alloys."], "members": [{"member": "Hf0.5Zr0.5O2", "note": "In r²SCAN+rVV10 it's nearer to the cubic phase than to the tetragonal one. In every method the tetragonal cell has distorted with the cell's own period, and only 49 to 62% of the Hf and Zr that could have eight bonds keep them. That can halve its permittivity.", "r²SCAN+rVV10": 29.6, "r²SCAN": 31.1, "PBEsol": 31.1, "LDA": 28.6, "HSE06": 29.0}, {"member": "HfO2", "note": "In r²SCAN+rVV10 it's nearer to the cubic phase than to the tetragonal one. In every method the tetragonal cell has distorted with the cell's own period, and only 31 to 43% of the Hf and Zr that could have eight bonds keep them. That can halve its permittivity. The tetragonal phase's ions don't respond linearly to fields of ±1 MV/cm in r²SCAN+rVV10, so its linear values may hold only for much smaller ones.", "r²SCAN+rVV10": 30.4, "r²SCAN": 53.8, "PBEsol": 29.8, "LDA": 27.8, "HSE06": 37.2}, {"member": "ZrO2", "note": "In r²SCAN+rVV10 it's nearer to the cubic phase than to the tetragonal one. In every method the tetragonal cell has distorted with the cell's own period, and only 49 to 74% of the Hf and Zr that could have eight bonds keep them. That can halve its permittivity.", "r²SCAN+rVV10": 34.0, "r²SCAN": 34.5, "PBEsol": 36.1, "LDA": 31.3, "HSE06": 33.0}], "agreement": {"margin": 0.3, "all methods": {"on_each_member's_sign": {"agree": 3, "disagree": 0}, "on_each_pair's_order": {"agree": 1, "disagree": 2}}, "r²SCAN against r²SCAN+rVV10": {"on_each_member's_sign": {"agree": 3, "disagree": 0}, "on_each_pair's_order": {"agree": 2, "disagree": 1}, "mean_difference": 8.47, "mean_absolute_difference_as_percent_of_the_mean_size": 27.0, "mean_absolute_difference_in_changes_between_members_as_percent_of_their_mean_size": 520.5}, "PBEsol against r²SCAN+rVV10": {"on_each_member's_sign": {"agree": 3, "disagree": 0}, "on_each_pair's_order": {"agree": 2, "disagree": 1}, "mean_difference": 1.0, "mean_absolute_difference_as_percent_of_the_mean_size": 4.5, "mean_absolute_difference_in_changes_between_members_as_percent_of_their_mean_size": 61.4}, "LDA against r²SCAN+rVV10": {"on_each_member's_sign": {"agree": 3, "disagree": 0}, "on_each_pair's_order": {"agree": 2, "disagree": 1}, "mean_difference": -2.1, "mean_absolute_difference_as_percent_of_the_mean_size": 6.7, "mean_absolute_difference_in_changes_between_members_as_percent_of_their_mean_size": 38.6}, "HSE06 against r²SCAN+rVV10": {"on_each_member's_sign": {"agree": 3, "disagree": 0}, "on_each_pair's_order": {"agree": 2, "disagree": 1}, "mean_difference": 1.73, "mean_absolute_difference_as_percent_of_the_mean_size": 8.9, "mean_absolute_difference_in_changes_between_members_as_percent_of_their_mean_size": 177.3}}}, {"quantity": "the monoclinic phase's mean static permittivity", "methods_and_checks": ["DFT, for one domain at 0 K, from structures that the learned potential PET-MAD proposed. Each functional has its own relaxations. Against measurements, the static permittivity of stress-free cells in r²SCAN+rVV10 had errors of −31 to +145% (8 values) in HfO2 and its alloys and −11 to +27% (6 values) in ZrO2 and its alloys."], "members": [{"member": "Hf0.5Zr0.5O2", "r²SCAN+rVV10": 17.8, "r²SCAN": 18.3, "PBEsol": 18.7, "LDA": 17.7, "HSE06": 17.7}, {"member": "HfO2", "r²SCAN+rVV10": 16.9, "r²SCAN": 17.3, "PBEsol": 17.7, "LDA": 16.9, "HSE06": 16.7}, {"member": "ZrO2", "r²SCAN+rVV10": 19.0, "r²SCAN": 19.4, "PBEsol": 19.8, "LDA": 18.6, "HSE06": 18.8}], "agreement": {"margin": 0.2, "all methods": {"on_each_member's_sign": {"agree": 3, "disagree": 0}, "on_each_pair's_order": {"agree": 3, "disagree": 0}}, "r²SCAN against r²SCAN+rVV10": {"on_each_member's_sign": {"agree": 3, "disagree": 0}, "on_each_pair's_order": {"agree": 3, "disagree": 0}, "mean_difference": 0.433, "mean_absolute_difference_as_percent_of_the_mean_size": 2.4, "mean_absolute_difference_in_changes_between_members_as_percent_of_their_mean_size": 4.8}, "PBEsol against r²SCAN+rVV10": {"on_each_member's_sign": {"agree": 3, "disagree": 0}, "on_each_pair's_order": {"agree": 3, "disagree": 0}, "mean_difference": 0.833, "mean_absolute_difference_as_percent_of_the_mean_size": 4.7, "mean_absolute_difference_in_changes_between_members_as_percent_of_their_mean_size": 4.8}, "LDA against r²SCAN+rVV10": {"on_each_member's_sign": {"agree": 3, "disagree": 0}, "on_each_pair's_order": {"agree": 3, "disagree": 0}, "mean_difference": -0.167, "mean_absolute_difference_as_percent_of_the_mean_size": 0.9, "mean_absolute_difference_in_changes_between_members_as_percent_of_their_mean_size": 19.0}, "HSE06 against r²SCAN+rVV10": {"on_each_member's_sign": {"agree": 3, "disagree": 0}, "on_each_pair's_order": {"agree": 3, "disagree": 0}, "mean_difference": -0.167, "mean_absolute_difference_as_percent_of_the_mean_size": 0.9, "mean_absolute_difference_in_changes_between_members_as_percent_of_their_mean_size": 4.8}}}]}